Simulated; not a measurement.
{"film": "amorphous In–Ga–Zn oxide (In:Ga:Zn = 3:1:1)", "defect": "one H in an oxygen vacancy", "series": "Single H atoms in oxygen vacancies in amorphous In–Ga–Zn oxide (In:Ga:Zn = 3:1:1), from site to site", "method": "Plane-wave PAW DFT in our DFT code, at the one k-point (¼, ¼, ¼) and at the film's own fixed lattice. r²SCAN found the structures, with the middle of a smooth cutoff at 330 eV in the searches and then at 540 eV. HSE06, DD-PBE0 and HISS are single points at those structures, at 510 eV. DD-PBE0 has 1/ε∞ = 0.26 of exact exchange, by the film's calculated ε∞, and HISS is a double range-separated hybrid. An even number of electrons was relaxed without spin, and then tested for a lower magnetic state in r²SCAN, but in the hybrids only at saddles with a narrow gap. \"HSE06, relaxed\" is no single point, but has each structure converged again in HSE06. At each charge DFT relaxed starting structures about the site, and for a full shell that stayed there a learned potential proposed more. The lowest form at the site was taken, which needn't be the lowest in the cell. Where hops were searched, it then settled, step by step, into any lower minimum that it reaches with its electrons kept, either over less than 0.2 eV or, if that minimum is no hop away, by a way no higher than its lowest hop. Values are for the settled form unless they say otherwise. Only forms with the H on metal were searched, and a hydroxyl beside trapped electrons may lie lower. Further electrons count as the defect's if a metal within 4.2 Å of the H has a good share of them, so their trap may be a new bond beside it. Some starts at −1 moved metals or an O by 1 to 3 Å to make room for one, and how fast such a form arises is unknown. The learned potential followed up only the first round of those starts, and only where that gave a new or lower form. A formation energy has the Fermi level at the conduction edge, counts O from ½O₂ and H from ½H₂ at rest, and has Kumagai and Oba's correction for a charge's images. A level (q/q′) is the Fermi level at which those charges tie. Levels are counted from the same method's conduction edge in the perfect cell, with its atoms at rest, so a negative one is in the gap and a positive one in the band. That edge is at Γ, from a 2×2×2 mesh. Electrons that spread over more than a quarter of the atoms are the band's, and give no value. Atoms' shares and charges, lengths and harmonic wavenumbers are r²SCAN's. A free energy adds the ideal gas and three modes for each atom that comes or goes, and no other change in the film's vibrations or edges. To see whether the glass itself had relaxed, each full shell's form was undone, with any missing O put back in the best of up to 25 holes. A form one hop away wasn't, and may include such a gain. It's the end of one of the lowest few hops, and others may end lower. In, Ga and Zn count as bonded to O within 2.65, 2.35 and 2.5 Å, and to H within 2.45, 2.2 and 2.25. A bond to O is broken or made if it passes that by 0.15 Å on both sides. Coordinates are in Å from the O, the vacant site, the H or the middle of two H.", "film's_making": "The film is modelled by 8 cubic, periodic and stoichiometric cells of 168 atoms, with no surface and no hydrogen of their own. A learned potential cooled each from a melt, at 10 K/ps from 1,900 to 700 K, at no pressure. r²SCAN relaxed the cells to zero pressure, though a cube keeps a shear stress of about 1 GPa, and aged them: it put a vacancy (neutral, and +2) or a proton at each O, or a hydride beside each metal atom, relaxed, undid that and relaxed again, and kept any form that was over 0.04 eV lower with no O–O or metal–metal bond. A wider search can still find lower ones. A sputtered or ALD film isn't made so, and its structure may differ.", "known_errors": "At 34 sites r²SCAN's search was repeated with twice the effort and another seed. Of their 60 forms, 49 kept their energy within 0.05 eV. Seven came out lower, by up to 0.4 eV (about 30% of r²SCAN's gap), and four higher, by up to 0.75. Forms in five compositions were relaxed again in cells eight times as large, in r²SCAN at the lower cutoff and with no new search. Some bare vacancies then gave their electrons to the band, and fell by 0.4 to 1.5 eV (30% of r²SCAN's gap or more), so the small cell can hold forms that a film wouldn't. They were all three neutral ones whose filled level lay within 0.3 eV of the conduction edge, three of 13 from there to 0.7, and seven of nine at +1 within 0.6, but none of 13 deeper forms. With electrons kept at the defect, 39 levels moved by 0.05 eV (root mean square; 4% of that gap), and 81 formation energies by 0.06, but 20 others, in which more than five atoms move over 0.5 Å, by 0.18 (15%). At the same structures, 16 r²SCAN levels differed in VASP by 0.04 eV, and 40 formation energies by 0.07 (root mean squares; 3 and 5% of the gap). From each method's conduction edge, 29 levels lay on average 0.57 eV higher in r²SCAN than in the RPA with G₀W₀'s edge, and 0.40 higher in HSE06 (19 and 14% of G₀W₀'s gap). DD-PBE0's and HISS's differed from the RPA's by 2 and 5% of it (root mean squares), though their gaps are 17% wider. Those tests were made before starts that rearrange the film were added at −1. With about twice the starts, that form's energy then stayed within 0.05 eV at 11 of 16 sites, fell at two, by up to 0.7 eV (about half of r²SCAN's gap), and rose at three, by up to 0.5. In cells eight times as large, 20 forms with two electrons trapped beside one H were relaxed again too. Five of the nine whose filled level lay over r²SCAN's conduction edge or within 0.3 eV of it gave them to the band, but none of 11 deeper ones. With their electrons kept, their levels moved by 0.05 eV (root mean square; 3% of r²SCAN's gap). ", "lab_check": "We found no measured thermodynamic level or formation energy of this defect in an amorphous film, so those and their trends with composition are unchecked. In crystalline ZnO, r²SCAN makes H on an O site a shallow donor, as is observed. Five of hydrogen's harmonic wavenumbers in crystalline ZnO and In₂O₃ were 5.3% from measured ones in r²SCAN (root mean square, with the stretches' anharmonicity taken out), which just misses our bar of 5%. This defect's two were 8% low and 5% high. HSE06's gap of amorphous InGaZnO₄ is 21% under measured ones, and DD-PBE0's and HISS's are 8 to 9% over.", "cell": {"atoms": "In42 Ga14 Zn14 O98", "side_Å": 13.01, "film's_density_g/cm³": 6.27}, "site": "cell 1, site 95 (In2Zn), an O that was chosen at random, apart from its cell's others", "that_O_in_the_perfect_film": {"its_metals_(and_how_many_O_each_has)": "Zn at 1.91 Å (4 O), In at 2.02 Å (6 O), In at 2.03 Å (6 O)", "Bader_charge_e": -1.26, "electron's_potential_energy_over_the_mean_at_O_eV": 0.26, "atoms_within_3.5_Å_xyz": "O 0.00 0.00 0.00; Zn -0.15 0.74 -1.76; In -0.91 -1.77 -0.32; In -0.54 1.00 1.68; O 1.32 -2.31 0.04; O 1.26 2.47 0.86; O 1.37 -0.35 -2.55; O -1.44 -0.63 -2.45; O -2.12 2.08 0.66; O 1.01 0.02 2.93; O -3.00 -1.11 0.11; O -0.31 2.65 -1.85; In 2.15 -1.49 1.98; In 2.78 -1.22 -1.28; Zn 2.91 1.40 0.71; O -1.80 -0.52 2.79; Zn -3.35 0.75 -0.10; O 3.36 -0.45 0.51"}, "cell's_gap_eV": {"r²SCAN": 1.2, "HSE06": 2.21, "DD-PBE0": 3.0, "HISS": 3.12, "HSE06, relaxed": 2.32}, "calculated_static_permittivity_in_the_correction": 13.9, "charges": [{"charge": "+1", "starting_structures": "28", "hydrogen_is": "H on metal", "hydrogen": [{"nearest_O_Å": 2.372, "its_metals": "In at 1.80 Å (5 O), In at 1.97 Å (5 O), Zn at 2.13 Å (4 O)", "Bader_charge_e": -0.43}], "from_the_chosen_site_Å": 0.37, "film's_change": {"furthest_move": "O by 1.12 Å", "move_over_0.5_Å": "3 O and 1 Zn", "bonds_broken": "2 In–O, 1 Ga–O and 1 Zn–O", "bonds_made": "2 In–O and 2 Zn–O"}, "atoms_within_3.5_Å_xyz": "H 0.00 0.00 0.00; In -0.94 -1.46 -0.46; In -0.47 1.27 1.44; Zn -0.39 1.17 -1.74; O 1.30 -1.98 -0.14; O -1.56 1.87 -0.23; O 1.24 0.24 -2.48; O 1.27 2.46 0.70; O 1.00 0.32 2.73; O -1.48 -0.30 -2.53; In 2.17 -1.18 1.81; O -3.02 -0.82 -0.03; O -1.82 -0.12 2.59; In 2.71 -1.06 -1.67; O -1.56 -2.75 1.25; O 3.45 -0.32 0.20; Zn 3.06 1.60 0.49", "H's_wavenumbers_cm⁻¹": [1590, 937, 669], "formation_energy_eV": {"r²SCAN": 2.44, "HSE06": 2.4, "DD-PBE0": 2.75, "HISS": 2.98, "HSE06, relaxed": 2.44}, "of_which_the_images'_correction_in_r²SCAN_eV": 0.08, "a_lower_form_one_hop_away": {"hop": "from H on metal to a hydroxyl", "barrier_in_r²SCAN_eV": 1.11, "formation_energy_eV": {"r²SCAN": 2.14, "HSE06": 2.0, "DD-PBE0": 2.37, "HISS": 2.67, "HSE06, relaxed": 2.04}}, "to_add_for_a_free_energy_eV": {"note": "Those two gases can't be in equilibrium together. In H₂, water sets a far lower potential for O, which wasn't calculated."}}, {"charge": "0", "starting_structures": "9, of which 5 gave electrons to the conduction band and 1 trapped their charge elsewhere in the film", "hydrogen_is": "H on metal", "hydrogen": [{"nearest_O_Å": 2.86, "its_metals": "Zn at 1.65 Å (3 O), In at 1.92 Å (5 O)", "Bader_charge_e": -0.44}], "trapped_electrons": {"of_the_highest_filled_level": "In with 4 O has 36% (and gains 0.56 e)"}, "from_the_chosen_site_Å": 0.22, "film's_change": {"furthest_move": "O by 2.95 Å", "move_over_0.5_Å": "9 O, 1 In, 1 Zn and 2 Ga", "bonds_broken": "6 In–O, 4 Ga–O and 1 Zn–O", "bonds_made": "8 In–O and 1 Zn–O"}, "trapped_electrons'_Kohn–Sham_level_eV": {"r²SCAN": -0.51, "HSE06": -1.08, "DD-PBE0": -1.83, "HISS": -1.71, "HSE06, relaxed": -0.48}, "formation_energy_eV": {"r²SCAN": 4.03, "HSE06": 3.9, "DD-PBE0": 3.92, "HISS": 4.13, "HSE06, relaxed": 3.9}}, {"charge": "−1", "starting_structures": "111, of which 79 gave electrons to the conduction band, 1 went to another place or bonding and 1 trapped their charge elsewhere in the film", "hydrogen_is": "H on metal", "hydrogen": [{"nearest_O_Å": 2.854, "its_metals": "Zn at 1.65 Å (3 O), In at 1.92 Å (5 O)", "Bader_charge_e": -0.44}], "trapped_electrons": {"of_the_highest_filled_level": "In with 3 O has 29% (and gains 0.89 e), Ga with 4 O has 10% (and gains 0.28 e)", "closest_of_those_metals": "In–Ga at 2.71 Å, against 3.39 in the perfect film"}, "from_the_chosen_site_Å": 0.22, "film's_change": {"furthest_move": "O by 3.00 Å", "move_over_0.5_Å": "9 O, 3 In, 1 Zn and 2 Ga", "bonds_broken": "6 In–O, 4 Ga–O and 1 Zn–O", "bonds_made": "8 In–O and 1 Zn–O"}, "atoms_within_3.5_Å_xyz": "H 0.00 0.00 0.00; Zn -0.10 0.63 -1.52; In -0.21 1.13 1.53; O 1.57 -2.37 0.26; O 1.56 2.26 0.89; O 1.50 -0.27 -2.46; O -1.84 2.16 0.59; O -1.33 -0.26 -2.68; O -1.52 -0.19 2.68; O 1.19 0.11 2.90; O -0.11 2.60 -1.79; O -3.10 -0.91 0.16; Zn -3.12 0.92 -0.21; In -0.09 -3.21 -0.86; In 2.26 -1.47 2.05; Ga -2.53 -1.50 1.81", "H's_wavenumbers_cm⁻¹": [1513, 1028, 568], "trapped_electrons'_Kohn–Sham_level_eV": {"r²SCAN": -0.35, "HSE06": -0.93, "DD-PBE0": -1.66, "HISS": -1.46, "HSE06, relaxed": -1.03}, "formation_energy_eV": {"r²SCAN": 4.02, "HSE06": 3.65, "DD-PBE0": 3.32, "HISS": 3.55, "HSE06, relaxed": 3.63}, "of_which_the_images'_correction_in_r²SCAN_eV": 0.07, "to_add_for_a_free_energy_eV": {"note": "Those two gases can't be in equilibrium together. In H₂, water sets a far lower potential for O, which wasn't calculated."}}], "level_(+1/−1)_from_the_conduction_edge_eV": {"r²SCAN": 0.79, "HSE06": 0.63, "DD-PBE0": 0.29, "HISS": 0.28, "HSE06, relaxed": 0.59}, "that_level_with_the_lower_forms_one_hop_away_eV": {"r²SCAN": 0.94, "HSE06": 0.82, "DD-PBE0": 0.48, "HISS": 0.44, "HSE06, relaxed": 0.8}, "stable_charge_at_the_conduction_edge,_before_any_hop": {"r²SCAN": "+1", "HSE06": "+1", "DD-PBE0": "+1", "HISS": "+1", "HSE06, relaxed": "+1"}, "those_methods_agree_on_it": true, "formation_energy_of_this_site's_vacancy_with_no_H,_before_any_settling_elsewhere,_by_charge_eV": {"0": {"r²SCAN": 2.85, "HSE06": 2.68, "DD-PBE0": 2.73, "HISS": 3.17, "HSE06, relaxed": 2.66}}, "energy_of_filling_it_from_H₂,_for_each_H,_with_electrons_at_the_conduction_edge_eV": {"from charge 0 to +1": {"r²SCAN": -0.41, "HSE06": -0.28, "DD-PBE0": 0.02, "HISS": -0.19, "HSE06, relaxed": -0.22}}, "notes": ["At charge +1, the film doesn't go back once the defect is undone, but in r²SCAN stays 0.06 eV over where it began.", "At charge 0, in r²SCAN and relaxed HSE06, the highest filled level lies over the conduction edge or within 0.6 eV of it, so in a larger cell the band may take its electrons.", "At charge −1, the film doesn't go back once the defect is undone, but in r²SCAN stays 0.58 eV over where it began."], "note_on_the_runs": "A run of rough relaxations has up to four, with the time of all and the steps of the longest.", "run_times": ["rough r²SCAN relaxations of a search, in our DFT code, 26 runs (168 atoms): 60 to 676 s each on 8 vCPUs (AMD EPYC).", "relaxations with a learned potential, and not DFT, 2 runs (168 atoms): 8 s each on one shared H100.", "rough r²SCAN relaxations of a search, in our DFT code, 57 runs (168 atoms): 182 to 3,939 s each on 4 vCPUs (AMD EPYC, AMD EPYC 9755, Intel Xeon).", "r²SCAN relaxation and single point, in our DFT code, 6 runs (168 atoms): 248 to 593 s each on 8 vCPUs (AMD EPYC, AMD EPYC 9755, Intel Xeon).", "single points in HSE06, DD-PBE0, HISS, with the search for lower states, in our DFT code, 3 runs (168 atoms): 46 to 123 s each on one H100.", "HSE06 relaxation and single point, in our DFT code, 3 runs (168 atoms): 23 to 48 s each on one H100.", "single points in HSE06, DD-PBE0, HISS, with the search for lower states, in our DFT code, 2 runs (168 atoms): 39 to 47 s each on one H200.", "HSE06 relaxation and single point, in our DFT code, 2 runs (168 atoms): 21 to 24 s each on one H200.", "r²SCAN force constants by finite differences, in our DFT code, 3 runs (168 atoms): 251 to 324 s each on 8 vCPUs (AMD EPYC, AMD EPYC 9755).", "the molecule O₂ in each method, in our DFT code (2 atoms): 46 s on one H200.", "the molecule H₂ in each method, in our DFT code (2 atoms): 46 s on one H200.", "r²SCAN relaxation and single point, in our DFT code (168 atoms): 18 s on one H200.", "single points in r²SCAN, HSE06, DD-PBE0, HISS, with the search for lower states, in our DFT code (168 atoms): 128 s on one H200.", "single points in HSE06, with the search for lower states, in our DFT code (168 atoms): 41 s on one H200."]}